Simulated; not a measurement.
{"formula": "CaPtZnGe2", "space_group": "I-4m2", "property": "plasma frequency and Fermi velocity", "method": {"name": "r²SCAN", "program": "The DFT code and BoltzTraP2 26.3.1", "known_error": "In our tests on 28 metals, its plasma frequencies missed the measured ones by 13% in the median and were mostly too high, most of all in the magnets Fe and FeSn, at 1.7 and 2.6 times the measured."}, "notes": ["BoltzTraP2 interpolated the bands from 210 irreducible k-points. The sums over the Fermi surface are at 300 K, without spin–orbit coupling. The plasma frequency is Drude's, unscreened. All electrons are taken to have one mean free path λ, which isn't calculated. Correlations that make electrons heavier are left out."], "values": {"plasma_frequency_eV": 4.98, "rms_fermi_velocity_1e5_m_per_s": 7.68, "resistivity_times_mean_free_path_1e-16_ohm_m2": 15.9, "lowest_plasma_frequency_eV": 4.96, "highest_plasma_frequency_eV": 4.99, "resistivity_times_mean_free_path_along_best_axis_1e-16_ohm_m2": 15.1, "resistivity_times_mean_free_path_along_worst_axis_1e-16_ohm_m2": 16.2}, "structure": {"cell": {"a": 4.182, "c": 10.618}, "sites": [["Ca", "2a", 0, 0, 0], ["Pt", "2c", 0, 0.5, 0.25], ["Zn", "2d", 0, 0.5, 0.75], ["Ge", "4e", 0, 0, 0.3835]], "relaxed_in": "r²SCAN", "starting_structure": "a calculated one from the Alexandria database"}, "ground_state": {"method": "r²SCAN", "program": "dft", "energy_above_hull_meV_per_atom": 39, "magnetic_order": "none"}, "notes_on_the_results": {"notes": ["The plasma frequency is 4.99 eV in the ab plane and 4.96 along c, with a root mean square of 4.98. On their own k-mesh, these sums have 0.30 states per eV and atom at the Fermi level.", "The resistivity times λ is 16.2 × 10⁻¹⁶ Ω m² in the ab plane and 15.1 along c, with a harmonic mean of 15.9."]}, "run_times": {"this_property": ["r²SCAN single point with band energies, 3 runs (5 atoms, 512 k-points): from 23 s (bands at 89 k-points) to 66 s (bands at 320 k-points) on 4 vCPUs (Intel Xeon), summing to 2.1 min.", "BoltzTraP2, band interpolation and Boltzmann transport, 2 runs (5 atoms, 3 bands): 10 s (89 irreducible k-points) and 10 s (210 irreducible k-points) on 4 vCPUs (AMD EPYC).", "Together these used 9.7 vCPU-minutes."]}}